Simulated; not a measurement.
{"material": "amorphous Dy₀.₇Ta₀.₃O₁.₃₁N₀.₃₃ on 4H-SiC", "family": "amorphous insulators on GaN and silicon carbide", "design": {"channel": "4H-SiC", "host": "Dy", "guest": "Ta", "share": 0.3, "nitrogen": 0.2}, "what": "one periodic stack of amorphous Dy₀.₇Ta₀.₃O₁.₃₁N₀.₃₃ and 4H-SiC(0001), with two interfaces", "formula": "Dy25Ta11C120H24N14O56Si120", "method": "Quenched from the melt with the learned potential PET-MAD, and partly relaxed in r²SCAN (our DFT code) with the channel's inner planes held. The barriers use this stack's line-up, HSE06 edges for the channel, and dielectric-dependent PBE0 edges for the vibrating glass. The channel is two mirrored halves, whose backs are capped with hydrogen and face each other across a gap.", "check_against_measurements": {"summary": "Barriers for holes were compared with 18 photoemission values from three groups, mostly of simple oxides on GaN. A change of insulator within one group's values was 0.63 eV off, against 1.03 eV for predicting no change, but among the metal oxides alone it was hardly better than predicting no change. Barriers for electrons failed the same check (1.6 eV off, no better than no change), and oxynitrides, the interface's own dipole and the other properties are unchecked.", "properties": {"barrier for holes": {"bar": "missed, with an error in a change of 0.63 eV, where 0.5 was allowed and predicting no change gives 1.03", "least_change_taken_as_resolved": "0.65 eV"}}, "failed": {"barrier for electrons": "an error in a change of 1.63 eV, against a bar of 0.50 and 1.60 for predicting no change"}}, "known_limit": "Against 12 measured cases on GaN and SiC, ten of this method's conduction edges were within about 0.8 eV, as often high as low. MgO's was about 3 eV too low, and that of an oxide of Al and Ti 1.5 eV too high. So a change in the barrier for electrons between insulators was no better than predicting none. Where our DFT code holds a lanthanide's 4f shell in the core, it uses pslibrary's PAW files with an added f projector. That projector was set by agreement with VASP, so a repeat in VASP isn't wholly independent.", "caveats": ["The learned potential treated Dy as Y. DFT has Dy with its 4f shell in the core, so the edges leave out any 4f levels.", "By our own rule, a cell is partly crystallised if its cations' strongest Bragg peak is over half a perfect crystal's. Glassy ones have 0.15 to 0.4 of it, and some lie between.", "The hybrid's gaps of these glasses can miss those of real films by about 2 eV either way. Silica's is 9.9 eV against a measured 8.9 (Afanas'ev and Stesmans, 2000), and MgO's barriers on GaN are 2.3 eV for holes and 0.1 for electrons, against a measured 1.2 and 2.8 (Supardan and colleagues, 2019)."], "quench_ps": 13.8, "partly_crystallised": false, "strongest_bragg_peak_of_the_cations": 0.217, "barriers_ev": {"electrons": 0.786, "holes": 0.714}, "r2scan_gap_at_one_k_point_ev": 1.59, "largest_force_left_ev_angstrom": 0.1, "structure_from_learned_potential": {"lattice_angstrom": [[9.228, 5.328, 0.0], [-9.228, 5.328, 0.0], [0.0, 0.0, 44.995]], "sites_fractional": [["Si", 0.9989, 0.5008, 0.6085], ["Si", 0.161, 0.8243, 0.6095], ["Si", 0.997, 0.9991, 0.6093], ["Si", 0.1652, 0.3332, 0.6066], ["Si", 0.3319, 0.6662, 0.6067], ["Si", 0.3295, 0.1613, 0.6108], ["Si", 0.494, 0.495, 0.6093], ["Si", 0.6643, 0.8307, 0.6084], ["Si", 0.4994, 0.9986, 0.6109], ["Si", 0.6658, 0.3354, 0.6118], ["Si", 0.8308, 0.6741, 0.6095], ["Si", 0.832, 0.1654, 0.6139], ["C", 0.1643, 0.6638, 0.5937], ["C", 0.3302, 0.9956, 0.5965], ["C", 0.1658, 0.1646, 0.5956], ["C", 0.3314, 0.4984, 0.5939], ["C", 0.4998, 0.8344, 0.5947], ["C", 0.4967, 0.3287, 0.5963], ["C", 0.6607, 0.6627, 0.5946], ["C", 0.8315, 0.0002, 0.5957], ["C", 0.6667, 0.1678, 0.5975], ["C", 0.831, 0.5022, 0.5963], ["C", 0.0007, 0.8349, 0.5949], ["C", 0.9957, 0.3312, 0.5958], ["Si", 0.166, 0.6664, 0.5525], ["Si", 0.3329, 0.9993, 0.5539], ["Si", 0.1667, 0.1663, 0.5532], ["Si", 0.3331, 0.4996, 0.5524], ["Si", 0.5004, 0.8343, 0.553], ["Si", 0.4997, 0.3322, 0.5538], ["Si", 0.6656, 0.6658, 0.5531], ["Si", 0.8329, 0.0005, 0.5537], ["Si", 0.667, 0.167, 0.5545], ["Si", 0.8324, 0.5002, 0.5538], ["Si", 0.0002, 0.8338, 0.5532], ["Si", 0.9989, 0.3325, 0.5534], ["C", 0.1667, 0.5, 0.5392], ["C", 0.3333, 0.8333, 0.5392], ["C", 0.1667, 1.0, 0.5392], ["C", 0.3333, 0.3333, 0.5392], ["C", 0.5, 0.6667, 0.5392], ["C", 0.5, 0.1667, 0.5392], ["C", 0.6667, 0.5, 0.5392], ["C", 0.8333, 0.8333, 0.5392], ["C", 0.6667, 1.0, 0.5392], ["C", 0.8333, 0.3333, 0.5392], ["C", 0.0, 0.6667, 0.5392], ["C", 0.0, 0.1667, 0.5392], ["Si", 0.1667, 0.5, 0.4971], ["Si", 0.3333, 0.8333, 0.4971], ["Si", 0.1667, 1.0, 0.4971], ["Si", 0.3333, 0.3333, 0.4971], ["Si", 0.5, 0.6667, 0.4971], ["Si", 0.5, 0.1667, 0.4971], ["Si", 0.6667, 0.5, 0.4971], ["Si", 0.8333, 0.8333, 0.4971], ["Si", 0.6667, 1.0, 0.4971], ["Si", 0.8333, 0.3333, 0.4971], ["Si", 0.0, 0.6667, 0.4971], ["Si", 0.0, 0.1667, 0.4971], ["C", 0.1667, 0.6667, 0.4831], ["C", 0.3333, 0.0, 0.4831], ["C", 0.1667, 0.1667, 0.4831], ["C", 0.3333, 0.5, 0.4831], ["C", 0.5, 0.8333, 0.4831], ["C", 0.5, 0.3333, 0.4831], ["C", 0.6667, 0.6667, 0.4831], ["C", 0.8333, 0.0, 0.4831], ["C", 0.6667, 0.1667, 0.4831], ["C", 0.8333, 0.5, 0.4831], ["C", 0.0, 0.8333, 0.4831], ["C", 0.0, 0.3333, 0.4831], ["Si", 0.1667, 0.6667, 0.4412], ["Si", 0.3333, 0.0, 0.4412], ["Si", 0.1667, 0.1667, 0.4412], ["Si", 0.3333, 0.5, 0.4412], ["Si", 0.5, 0.8333, 0.4412], ["Si", 0.5, 0.3333, 0.4412], ["Si", 0.6667, 0.6667, 0.4412], ["Si", 0.8333, 0.0, 0.4412], ["Si", 0.6667, 0.1667, 0.4412], ["Si", 0.8333, 0.5, 0.4412], ["Si", 0.0, 0.8333, 0.4412], ["Si", 0.0, 0.3333, 0.4412], ["C", 1.0, 0.5, 0.4273], ["C", 0.1667, 0.8333, 0.4273], ["C", 0.0, 0.0, 0.4273], ["C", 0.1667, 0.3333, 0.4273], ["C", 0.3333, 0.6667, 0.4273], ["C", 0.3333, 0.1667, 0.4273], ["C", 0.5, 0.5, 0.4273], ["C", 0.6667, 0.8333, 0.4273], ["C", 0.5, 1.0, 0.4273], ["C", 0.6667, 0.3333, 0.4273], ["C", 0.8333, 0.6667, 0.4273], ["C", 0.8333, 0.1667, 0.4273], ["Si", 1.0, 0.5, 0.3852], ["Si", 0.1667, 0.8333, 0.3852], ["Si", 0.0, 0.0, 0.3852], ["Si", 0.1667, 0.3333, 0.3852], ["Si", 0.3333, 0.6667, 0.3852], ["Si", 0.3333, 0.1667, 0.3852], ["Si", 0.5, 0.5, 0.3852], ["Si", 0.6667, 0.8333, 0.3852], ["Si", 0.5, 1.0, 0.3852], ["Si", 0.6667, 0.3333, 0.3852], ["Si", 0.8333, 0.6667, 0.3852], ["Si", 0.8333, 0.1667, 0.3852], ["C", 0.1667, 0.6667, 0.3712], ["C", 0.3333, 0.0, 0.3712], ["C", 0.1667, 0.1667, 0.3712], ["C", 0.3333, 0.5, 0.3712], ["C", 0.5, 0.8333, 0.3712], ["C", 0.5, 0.3333, 0.3712], ["C", 0.6667, 0.6667, 0.3712], ["C", 0.8333, 0.0, 0.3712], ["C", 0.6667, 0.1667, 0.3712], ["C", 0.8333, 0.5, 0.3712], ["C", 0.0, 0.8333, 0.3712], ["C", 0.0, 0.3333, 0.3712], ["H", 0.1667, 0.6667, 0.3474], ["H", 0.3333, 0.0, 0.3474], ["H", 0.1667, 0.1667, 0.3474], ["H", 0.3333, 0.5, 0.3474], ["H", 0.5, 0.8333, 0.3474], ["H", 0.5, 0.3333, 0.3474], ["H", 0.6667, 0.6667, 0.3474], ["H", 0.8333, 0.0, 0.3474], ["H", 0.6667, 0.1667, 0.3474], ["H", 0.8333, 0.5, 0.3474], ["H", 0.0, 0.8333, 0.3474], ["H", 0.0, 0.3333, 0.3474], ["Si", 0.0027, 0.5038, 0.0016], ["Si", 0.1643, 0.8315, 0.9981], ["Si", 0.9966, 0.9991, 0.9985], ["Si", 0.1664, 0.3428, 0.9975], ["Si", 0.3472, 0.6725, 0.0016], ["Si", 0.3326, 0.1682, 0.0074], ["Si", 0.499, 0.4997, 0.0002], ["Si", 0.6718, 0.8397, 0.0014], ["Si", 0.5018, 0.0054, 0.9944], ["Si", 0.6715, 0.3373, 0.0003], ["Si", 0.8348, 0.6661, 0.9977], ["Si", 0.8339, 0.168, 0.9998], ["C", 0.174, 0.6713, 0.0137], ["C", 0.3337, 0.0, 0.0117], ["C", 0.1653, 0.1702, 0.0118], ["C", 0.3344, 0.5003, 0.0145], ["C", 0.5063, 0.8444, 0.0138], ["C", 0.5014, 0.3341, 0.0143], ["C", 0.6676, 0.6675, 0.0131], ["C", 0.8374, 0.0042, 0.0148], ["C", 0.6654, 0.1671, 0.0125], ["C", 0.8348, 0.5032, 0.0146], ["C", 0.0005, 0.8346, 0.0129], ["C", 0.9996, 0.3346, 0.014], ["Si", 0.1678, 0.6675, 0.0558], ["Si", 0.3339, 0.9989, 0.0558], ["Si", 0.1655, 0.1674, 0.056], ["Si", 0.333, 0.5, 0.0561], ["Si", 0.5015, 0.8365, 0.0557], ["Si", 0.5008, 0.334, 0.0568], ["Si", 0.6671, 0.667, 0.0555], ["Si", 0.834, 0.0005, 0.0562], ["Si", 0.6662, 0.1658, 0.0552], ["Si", 0.8337, 0.5008, 0.0561], ["Si", 0.9994, 0.8329, 0.0552], ["Si", 0.9999, 0.3335, 0.0558], ["C", 0.1667, 0.5, 0.0698], ["C", 0.3333, 0.8333, 0.0698], ["C", 0.1667, 1.0, 0.0698], ["C", 0.3333, 0.3333, 0.0698], ["C", 0.5, 0.6667, 0.0698], ["C", 0.5, 0.1667, 0.0698], ["C", 0.6667, 0.5, 0.0698], ["C", 0.8333, 0.8333, 0.0698], ["C", 0.6667, 1.0, 0.0698], ["C", 0.8333, 0.3333, 0.0698], ["C", 0.0, 0.6667, 0.0698], ["C", 0.0, 0.1667, 0.0698], ["Si", 0.1667, 0.5, 0.1119], ["Si", 0.3333, 0.8333, 0.1119], ["Si", 0.1667, 1.0, 0.1119], ["Si", 0.3333, 0.3333, 0.1119], ["Si", 0.5, 0.6667, 0.1119], ["Si", 0.5, 0.1667, 0.1119], ["Si", 0.6667, 0.5, 0.1119], ["Si", 0.8333, 0.8333, 0.1119], ["Si", 0.6667, 1.0, 0.1119], ["Si", 0.8333, 0.3333, 0.1119], ["Si", 0.0, 0.6667, 0.1119], ["Si", 0.0, 0.1667, 0.1119], ["C", 0.1667, 0.6667, 0.1259], ["C", 0.3333, 0.0, 0.1259], ["C", 0.1667, 0.1667, 0.1259], ["C", 0.3333, 0.5, 0.1259], ["C", 0.5, 0.8333, 0.1259], ["C", 0.5, 0.3333, 0.1259], ["C", 0.6667, 0.6667, 0.1259], ["C", 0.8333, 0.0, 0.1259], ["C", 0.6667, 0.1667, 0.1259], ["C", 0.8333, 0.5, 0.1259], ["C", 0.0, 0.8333, 0.1259], ["C", 0.0, 0.3333, 0.1259], ["Si", 0.1667, 0.6667, 0.1679], ["Si", 0.3333, 0.0, 0.1679], ["Si", 0.1667, 0.1667, 0.1679], ["Si", 0.3333, 0.5, 0.1679], ["Si", 0.5, 0.8333, 0.1679], ["Si", 0.5, 0.3333, 0.1679], ["Si", 0.6667, 0.6667, 0.1679], ["Si", 0.8333, 0.0, 0.1679], ["Si", 0.6667, 0.1667, 0.1679], ["Si", 0.8333, 0.5, 0.1679], ["Si", 0.0, 0.8333, 0.1679], ["Si", 0.0, 0.3333, 0.1679], ["C", 1.0, 0.5, 0.1817], ["C", 0.1667, 0.8333, 0.1817], ["C", 0.0, 0.0, 0.1817], ["C", 0.1667, 0.3333, 0.1817], ["C", 0.3333, 0.6667, 0.1817], ["C", 0.3333, 0.1667, 0.1817], ["C", 0.5, 0.5, 0.1817], ["C", 0.6667, 0.8333, 0.1817], ["C", 0.5, 1.0, 0.1817], ["C", 0.6667, 0.3333, 0.1817], ["C", 0.8333, 0.6667, 0.1817], ["C", 0.8333, 0.1667, 0.1817], ["Si", 1.0, 0.5, 0.2238], ["Si", 0.1667, 0.8333, 0.2238], ["Si", 0.0, 0.0, 0.2238], ["Si", 0.1667, 0.3333, 0.2238], ["Si", 0.3333, 0.6667, 0.2238], ["Si", 0.3333, 0.1667, 0.2238], ["Si", 0.5, 0.5, 0.2238], ["Si", 0.6667, 0.8333, 0.2238], ["Si", 0.5, 1.0, 0.2238], ["Si", 0.6667, 0.3333, 0.2238], ["Si", 0.8333, 0.6667, 0.2238], ["Si", 0.8333, 0.1667, 0.2238], ["C", 0.1667, 0.6667, 0.2378], ["C", 0.3333, 0.0, 0.2378], ["C", 0.1667, 0.1667, 0.2378], ["C", 0.3333, 0.5, 0.2378], ["C", 0.5, 0.8333, 0.2378], ["C", 0.5, 0.3333, 0.2378], ["C", 0.6667, 0.6667, 0.2378], ["C", 0.8333, 0.0, 0.2378], ["C", 0.6667, 0.1667, 0.2378], ["C", 0.8333, 0.5, 0.2378], ["C", 0.0, 0.8333, 0.2378], ["C", 0.0, 0.3333, 0.2378], ["H", 0.1667, 0.6667, 0.2616], ["H", 0.3333, 0.0, 0.2616], ["H", 0.1667, 0.1667, 0.2616], ["H", 0.3333, 0.5, 0.2616], ["H", 0.5, 0.8333, 0.2616], ["H", 0.5, 0.3333, 0.2616], ["H", 0.6667, 0.6667, 0.2616], ["H", 0.8333, 0.0, 0.2616], ["H", 0.6667, 0.1667, 0.2616], ["H", 0.8333, 0.5, 0.2616], ["H", 0.0, 0.8333, 0.2616], ["H", 0.0, 0.3333, 0.2616], ["O", 0.9333, 0.3088, 0.7795], ["Dy", 0.7012, 0.2654, 0.8612], ["Dy", 0.7397, 0.6404, 0.8711], ["O", 0.6705, 0.3465, 0.9647], ["Dy", 0.4424, 0.389, 0.8259], ["O", 0.6621, 0.8252, 0.6447], ["O", 0.6515, 0.2306, 0.8039], ["O", 0.5463, 0.0277, 0.862], ["N", 0.4263, 0.2945, 0.734], ["Ta", 0.1411, 0.3372, 0.9196], ["N", 0.9446, 0.5452, 0.8171], ["O", 0.6915, 0.2845, 0.9076], ["N", 0.8358, 0.7097, 0.6461], ["O", 0.4316, 0.5836, 0.7402], ["Ta", 0.1174, 0.6949, 0.7965], ["Dy", 0.558, 0.6678, 0.9338], ["O", 0.97, 0.1517, 0.9109], ["Dy", 0.6641, 0.0592, 0.6851], ["O", 0.1043, 0.9606, 0.8864], ["O", 0.2297, 0.4615, 0.6808], ["O", 0.0799, 0.3244, 0.7262], ["Dy", 0.6657, 0.7506, 0.8053], ["O", 0.3377, 0.5595, 0.9115], ["Dy", 0.6341, 0.5708, 0.7417], ["O", 0.8253, 0.8426, 0.8402], ["O", 0.0055, 0.5091, 0.6448], ["O", 0.6845, 0.8525, 0.9652], ["O", 0.3439, 0.0827, 0.7834], ["O", 0.3215, 0.1501, 0.6476], ["Dy", 0.0616, 0.3691, 0.823], ["O", 0.8695, 0.2099, 0.8488], ["Ta", 0.2571, 0.1483, 0.8817], ["O", 0.8836, 0.7511, 0.7031], ["O", 0.8026, 0.4604, 0.7549], ["O", 0.2267, 0.9742, 0.7231], ["O", 0.3832, 0.6807, 0.9662], ["Dy", 0.3593, 0.7379, 0.7451], ["O", 0.8006, 0.8348, 0.913], ["O", 0.0529, 0.8103, 0.7782], ["N", 0.626, 0.5159, 0.792], ["O", 0.057, 0.462, 0.9103], ["Dy", 0.1402, 0.0169, 0.8073], ["Dy", 0.8373, 0.5504, 0.6757], ["N", 0.5184, 0.6153, 0.8484], ["Dy", 0.5074, 0.3219, 0.9311], ["O", 0.9837, 0.9957, 0.9622], ["Dy", 0.0005, 0.8429, 0.9303], ["Dy", 0.8545, 0.4644, 0.9306], ["O", 0.5144, 0.0046, 0.7533], ["O", 0.1221, 0.5823, 0.7621], ["O", 0.2742, 0.2541, 0.9195], ["Ta", 0.4014, 0.1076, 0.7415], ["Ta", 0.3333, 0.5479, 0.8677], ["O", 0.3314, 0.664, 0.6424], ["Dy", 0.2485, 0.3295, 0.7541], ["Dy", 0.4856, 0.6511, 0.677], ["N", 0.1568, 0.3552, 0.9601], ["Dy", 0.2111, 0.6533, 0.9392], ["N", 0.0077, 0.531, 0.7038], ["Dy", 0.9833, 0.91, 0.7402], ["Dy", 0.7373, 0.1044, 0.7719], ["O", 0.6668, 0.352, 0.6486], ["Dy", 0.4818, 0.3161, 0.6796], ["Ta", 0.1714, 0.599, 0.6757], ["O", 0.0083, 0.5149, 0.966], ["O", 0.4983, 0.1273, 0.7001], ["O", 0.4951, 0.4847, 0.9644], ["O", 0.1935, 0.854, 0.8287], ["O", 0.1542, 0.7979, 0.6457], ["O", 0.3164, 0.1537, 0.8404], ["N", 0.3263, 0.7606, 0.6964], ["N", 0.2392, 0.3406, 0.8668], ["Dy", 0.0437, 0.2237, 0.6751], ["O", 0.6657, 0.4353, 0.8459], ["O", 0.4734, 0.4828, 0.6452], ["Ta", 0.4778, 0.9963, 0.9096], ["O", 0.4876, 0.0098, 0.9576], ["O", 0.497, 0.9954, 0.6473], ["O", 0.6093, 0.5235, 0.9087], ["O", 0.2523, 0.3648, 0.8011], ["Ta", 0.9592, 0.399, 0.7375], ["Ta", 0.8401, 0.8577, 0.6739], ["N", 0.2048, 0.5885, 0.845], ["N", 0.84, 0.1663, 0.6518], ["O", 0.9674, 0.0275, 0.7004], ["O", 0.9349, 0.6515, 0.898], ["O", 0.3298, 0.7803, 0.7916], ["N", 0.6496, 0.9649, 0.9098], ["O", 0.9962, 0.0082, 0.6459], ["O", 0.6765, 0.851, 0.6973], ["O", 0.1612, 0.8246, 0.9618], ["O", 0.8422, 0.6623, 0.9615], ["Dy", 0.3036, 0.9505, 0.6765], ["O", 0.7929, 0.2149, 0.7254], ["Ta", 0.8091, 0.0082, 0.9342], ["Ta", 0.7539, 0.4395, 0.7961], ["Dy", 0.1291, 0.7226, 0.869], ["N", 0.3091, 0.8209, 0.903], ["O", 0.0825, 0.098, 0.7692], ["O", 0.7622, 0.8012, 0.7612], ["O", 0.6238, 0.5296, 0.6944], ["Dy", 0.7427, 0.9853, 0.8595], ["Dy", 0.4457, 0.9868, 0.8147], ["N", 0.4126, 0.1337, 0.8976], ["O", 0.8256, 0.1514, 0.9637], ["O", 0.6463, 0.9494, 0.8102]]}, "structure_after_r2scan": {"lattice_angstrom": [[9.228, 5.328, 0.0], [-9.228, 5.328, 0.0], [0.0, 0.0, 44.995]], "sites_fractional": [["Si", 0.9988, 0.5022, 0.6085], ["Si", 0.1612, 0.8245, 0.609], ["Si", 0.9942, 0.9954, 0.6096], ["Si", 0.1652, 0.3329, 0.6016], ["Si", 0.3314, 0.6655, 0.6067], ["Si", 0.3312, 0.1598, 0.6108], ["Si", 0.4945, 0.4925, 0.6093], ["Si", 0.6638, 0.8291, 0.6088], ["Si", 0.4982, 0.9965, 0.61], ["Si", 0.6656, 0.3339, 0.6116], ["Si", 0.8314, 0.6718, 0.61], ["Si", 0.8299, 0.1613, 0.6141], ["C", 0.1644, 0.6632, 0.5936], ["C", 0.33, 0.9949, 0.5958], ["C", 0.1649, 0.1639, 0.5964], ["C", 0.3323, 0.498, 0.5937], ["C", 0.4996, 0.8323, 0.5947], ["C", 0.4969, 0.3276, 0.596], ["C", 0.6608, 0.6615, 0.5952], ["C", 0.8304, 0.9981, 0.5957], ["C", 0.6665, 0.1666, 0.5974], ["C", 0.8309, 0.5008, 0.5963], ["C", 0.9998, 0.8335, 0.5949], ["C", 0.9958, 0.3307, 0.5965], ["Si", 0.1661, 0.6666, 0.5526], ["Si", 0.3332, 0.9992, 0.5537], ["Si", 0.1666, 0.1655, 0.5528], ["Si", 0.3338, 0.5001, 0.5519], ["Si", 0.5004, 0.834, 0.5531], ["Si", 0.5002, 0.3319, 0.5538], ["Si", 0.6659, 0.6655, 0.5534], ["Si", 0.832, 0.9995, 0.5538], ["Si", 0.6667, 0.1665, 0.5546], ["Si", 0.8324, 0.5005, 0.5539], ["Si", 0.9995, 0.8331, 0.5533], ["Si", 0.9984, 0.3325, 0.553], ["C", 0.1667, 0.5, 0.5392], ["C", 0.3333, 0.8333, 0.5392], ["C", 0.1667, 1.0, 0.5392], ["C", 0.3333, 0.3333, 0.5392], ["C", 0.5, 0.6667, 0.5392], ["C", 0.5, 0.1667, 0.5392], ["C", 0.6667, 0.5, 0.5392], ["C", 0.8333, 0.8333, 0.5392], ["C", 0.6667, 1.0, 0.5392], ["C", 0.8333, 0.3333, 0.5392], ["C", 0.0, 0.6667, 0.5392], ["C", 0.0, 0.1667, 0.5392], ["Si", 0.1667, 0.5, 0.4971], ["Si", 0.3333, 0.8333, 0.4971], ["Si", 0.1667, 1.0, 0.4971], ["Si", 0.3333, 0.3333, 0.4971], ["Si", 0.5, 0.6667, 0.4971], ["Si", 0.5, 0.1667, 0.4971], ["Si", 0.6667, 0.5, 0.4971], ["Si", 0.8333, 0.8333, 0.4971], ["Si", 0.6667, 1.0, 0.4971], ["Si", 0.8333, 0.3333, 0.4971], ["Si", 0.0, 0.6667, 0.4971], ["Si", 0.0, 0.1667, 0.4971], ["C", 0.1667, 0.6667, 0.4831], ["C", 0.3333, 0.0, 0.4831], ["C", 0.1667, 0.1667, 0.4831], ["C", 0.3333, 0.5, 0.4831], ["C", 0.5, 0.8333, 0.4831], ["C", 0.5, 0.3333, 0.4831], ["C", 0.6667, 0.6667, 0.4831], ["C", 0.8333, 0.0, 0.4831], ["C", 0.6667, 0.1667, 0.4831], ["C", 0.8333, 0.5, 0.4831], ["C", 0.0, 0.8333, 0.4831], ["C", 0.0, 0.3333, 0.4831], ["Si", 0.1667, 0.6667, 0.4412], ["Si", 0.3333, 0.0, 0.4412], ["Si", 0.1667, 0.1667, 0.4412], ["Si", 0.3333, 0.5, 0.4412], ["Si", 0.5, 0.8333, 0.4412], ["Si", 0.5, 0.3333, 0.4412], ["Si", 0.6667, 0.6667, 0.4412], ["Si", 0.8333, 0.0, 0.4412], ["Si", 0.6667, 0.1667, 0.4412], ["Si", 0.8333, 0.5, 0.4412], ["Si", 0.0, 0.8333, 0.4412], ["Si", 0.0, 0.3333, 0.4412], ["C", 1.0, 0.5, 0.4273], ["C", 0.1667, 0.8333, 0.4273], ["C", 0.0, 0.0, 0.4273], ["C", 0.1667, 0.3333, 0.4273], ["C", 0.3333, 0.6667, 0.4273], ["C", 0.3333, 0.1667, 0.4273], ["C", 0.5, 0.5, 0.4273], ["C", 0.6667, 0.8333, 0.4273], ["C", 0.5, 1.0, 0.4273], ["C", 0.6667, 0.3333, 0.4273], ["C", 0.8333, 0.6667, 0.4273], ["C", 0.8333, 0.1667, 0.4273], ["Si", 1.0, 0.5, 0.3852], ["Si", 0.1667, 0.8333, 0.3852], ["Si", 0.0, 0.0, 0.3852], ["Si", 0.1667, 0.3333, 0.3852], ["Si", 0.3333, 0.6667, 0.3852], ["Si", 0.3333, 0.1667, 0.3852], ["Si", 0.5, 0.5, 0.3852], ["Si", 0.6667, 0.8333, 0.3852], ["Si", 0.5, 1.0, 0.3852], ["Si", 0.6667, 0.3333, 0.3852], ["Si", 0.8333, 0.6667, 0.3852], ["Si", 0.8333, 0.1667, 0.3852], ["C", 0.1667, 0.6667, 0.3712], ["C", 0.3333, 0.0, 0.3712], ["C", 0.1667, 0.1667, 0.3712], ["C", 0.3333, 0.5, 0.3712], ["C", 0.5, 0.8333, 0.3712], ["C", 0.5, 0.3333, 0.3712], ["C", 0.6667, 0.6667, 0.3712], ["C", 0.8333, 0.0, 0.3712], ["C", 0.6667, 0.1667, 0.3712], ["C", 0.8333, 0.5, 0.3712], ["C", 0.0, 0.8333, 0.3712], ["C", 0.0, 0.3333, 0.3712], ["H", 0.1667, 0.6667, 0.3474], ["H", 0.3333, 0.0, 0.3474], ["H", 0.1667, 0.1667, 0.3474], ["H", 0.3333, 0.5, 0.3474], ["H", 0.5, 0.8333, 0.3474], ["H", 0.5, 0.3333, 0.3474], ["H", 0.6667, 0.6667, 0.3474], ["H", 0.8333, 0.0, 0.3474], ["H", 0.6667, 0.1667, 0.3474], ["H", 0.8333, 0.5, 0.3474], ["H", 0.0, 0.8333, 0.3474], ["H", 0.0, 0.3333, 0.3474], ["Si", 0.0023, 0.5027, 0.0012], ["Si", 0.1648, 0.831, 0.9983], ["Si", 0.9971, 0.9987, 0.9989], ["Si", 0.1665, 0.3417, 0.9978], ["Si", 0.3465, 0.6713, 0.0013], ["Si", 0.3328, 0.1673, 0.0074], ["Si", 0.4988, 0.499, 0.0001], ["Si", 0.6711, 0.8386, 0.0012], ["Si", 0.5021, 0.0053, 0.9944], ["Si", 0.6723, 0.3368, 0.0002], ["Si", 0.8353, 0.666, 0.9977], ["Si", 0.8337, 0.167, 0.9998], ["C", 0.1736, 0.67, 0.0136], ["C", 0.3339, 0.9995, 0.0119], ["C", 0.1657, 0.1697, 0.0121], ["C", 0.3345, 0.4998, 0.0145], ["C", 0.5057, 0.843, 0.0137], ["C", 0.5018, 0.3335, 0.0143], ["C", 0.6678, 0.6671, 0.013], ["C", 0.8368, 0.003, 0.0148], ["C", 0.6659, 0.1668, 0.0126], ["C", 0.8353, 0.5029, 0.0145], ["C", 0.0009, 0.8341, 0.013], ["C", 0.9995, 0.3339, 0.0139], ["Si", 0.1677, 0.6672, 0.0556], ["Si", 0.3338, 0.9989, 0.0558], ["Si", 0.1656, 0.1673, 0.056], ["Si", 0.333, 0.4999, 0.0559], ["Si", 0.5015, 0.8363, 0.0555], ["Si", 0.5007, 0.3337, 0.0568], ["Si", 0.6671, 0.6669, 0.0553], ["Si", 0.8337, 0.0002, 0.0561], ["Si", 0.6663, 0.1657, 0.055], ["Si", 0.8338, 0.5006, 0.0559], ["Si", 0.9993, 0.8326, 0.0552], ["Si", 0.9998, 0.3334, 0.0556], ["C", 0.1667, 0.5, 0.0698], ["C", 0.3333, 0.8333, 0.0698], ["C", 0.1667, 1.0, 0.0698], ["C", 0.3333, 0.3333, 0.0698], ["C", 0.5, 0.6667, 0.0698], ["C", 0.5, 0.1667, 0.0698], ["C", 0.6667, 0.5, 0.0698], ["C", 0.8333, 0.8333, 0.0698], ["C", 0.6667, 1.0, 0.0698], ["C", 0.8333, 0.3333, 0.0698], ["C", 0.0, 0.6667, 0.0698], ["C", 0.0, 0.1667, 0.0698], ["Si", 0.1667, 0.5, 0.1119], ["Si", 0.3333, 0.8333, 0.1119], ["Si", 0.1667, 1.0, 0.1119], ["Si", 0.3333, 0.3333, 0.1119], ["Si", 0.5, 0.6667, 0.1119], ["Si", 0.5, 0.1667, 0.1119], ["Si", 0.6667, 0.5, 0.1119], ["Si", 0.8333, 0.8333, 0.1119], ["Si", 0.6667, 1.0, 0.1119], ["Si", 0.8333, 0.3333, 0.1119], ["Si", 0.0, 0.6667, 0.1119], ["Si", 0.0, 0.1667, 0.1119], ["C", 0.1667, 0.6667, 0.1259], ["C", 0.3333, 0.0, 0.1259], ["C", 0.1667, 0.1667, 0.1259], ["C", 0.3333, 0.5, 0.1259], ["C", 0.5, 0.8333, 0.1259], ["C", 0.5, 0.3333, 0.1259], ["C", 0.6667, 0.6667, 0.1259], ["C", 0.8333, 0.0, 0.1259], ["C", 0.6667, 0.1667, 0.1259], ["C", 0.8333, 0.5, 0.1259], ["C", 0.0, 0.8333, 0.1259], ["C", 0.0, 0.3333, 0.1259], ["Si", 0.1667, 0.6667, 0.1679], ["Si", 0.3333, 0.0, 0.1679], ["Si", 0.1667, 0.1667, 0.1679], ["Si", 0.3333, 0.5, 0.1679], ["Si", 0.5, 0.8333, 0.1679], ["Si", 0.5, 0.3333, 0.1679], ["Si", 0.6667, 0.6667, 0.1679], ["Si", 0.8333, 0.0, 0.1679], ["Si", 0.6667, 0.1667, 0.1679], ["Si", 0.8333, 0.5, 0.1679], ["Si", 0.0, 0.8333, 0.1679], ["Si", 0.0, 0.3333, 0.1679], ["C", 1.0, 0.5, 0.1817], ["C", 0.1667, 0.8333, 0.1817], ["C", 0.0, 0.0, 0.1817], ["C", 0.1667, 0.3333, 0.1817], ["C", 0.3333, 0.6667, 0.1817], ["C", 0.3333, 0.1667, 0.1817], ["C", 0.5, 0.5, 0.1817], ["C", 0.6667, 0.8333, 0.1817], ["C", 0.5, 1.0, 0.1817], ["C", 0.6667, 0.3333, 0.1817], ["C", 0.8333, 0.6667, 0.1817], ["C", 0.8333, 0.1667, 0.1817], ["Si", 1.0, 0.5, 0.2238], ["Si", 0.1667, 0.8333, 0.2238], ["Si", 0.0, 0.0, 0.2238], ["Si", 0.1667, 0.3333, 0.2238], ["Si", 0.3333, 0.6667, 0.2238], ["Si", 0.3333, 0.1667, 0.2238], ["Si", 0.5, 0.5, 0.2238], ["Si", 0.6667, 0.8333, 0.2238], ["Si", 0.5, 1.0, 0.2238], ["Si", 0.6667, 0.3333, 0.2238], ["Si", 0.8333, 0.6667, 0.2238], ["Si", 0.8333, 0.1667, 0.2238], ["C", 0.1667, 0.6667, 0.2378], ["C", 0.3333, 0.0, 0.2378], ["C", 0.1667, 0.1667, 0.2378], ["C", 0.3333, 0.5, 0.2378], ["C", 0.5, 0.8333, 0.2378], ["C", 0.5, 0.3333, 0.2378], ["C", 0.6667, 0.6667, 0.2378], ["C", 0.8333, 0.0, 0.2378], ["C", 0.6667, 0.1667, 0.2378], ["C", 0.8333, 0.5, 0.2378], ["C", 0.0, 0.8333, 0.2378], ["C", 0.0, 0.3333, 0.2378], ["H", 0.1667, 0.6667, 0.2616], ["H", 0.3333, 0.0, 0.2616], ["H", 0.1667, 0.1667, 0.2616], ["H", 0.3333, 0.5, 0.2616], ["H", 0.5, 0.8333, 0.2616], ["H", 0.5, 0.3333, 0.2616], ["H", 0.6667, 0.6667, 0.2616], ["H", 0.8333, 0.0, 0.2616], ["H", 0.6667, 0.1667, 0.2616], ["H", 0.8333, 0.5, 0.2616], ["H", 0.0, 0.8333, 0.2616], ["H", 0.0, 0.3333, 0.2616], ["O", 0.9195, 0.2755, 0.7788], ["Dy", 0.7118, 0.2802, 0.8598], ["Dy", 0.7496, 0.6541, 0.873], ["O", 0.6718, 0.3471, 0.9645], ["Dy", 0.4515, 0.3976, 0.8271], ["O", 0.663, 0.824, 0.6457], ["O", 0.6366, 0.2475, 0.8087], ["O", 0.5573, 0.0393, 0.8616], ["N", 0.4259, 0.2801, 0.7314], ["Ta", 0.1421, 0.3383, 0.9199], ["N", 0.948, 0.5382, 0.8154], ["O", 0.6896, 0.2875, 0.9069], ["N", 0.8362, 0.7025, 0.6472], ["O", 0.4422, 0.5908, 0.738], ["Ta", 0.1289, 0.6948, 0.7987], ["Dy", 0.5556, 0.6648, 0.934], ["O", 0.9738, 0.1485, 0.911], ["Dy", 0.655, 0.0391, 0.6826], ["O", 0.1055, 0.9604, 0.8856], ["O", 0.2178, 0.442, 0.678], ["O", 0.1038, 0.3415, 0.7307], ["Dy", 0.671, 0.756, 0.8074], ["O", 0.3349, 0.5552, 0.9115], ["Dy", 0.6564, 0.6118, 0.7396], ["O", 0.8269, 0.8484, 0.8418], ["O", 0.0029, 0.5114, 0.6448], ["O", 0.6837, 0.8501, 0.9649], ["O", 0.358, 0.0788, 0.7817], ["O", 0.3243, 0.145, 0.6472], ["Dy", 0.0626, 0.3673, 0.8212], ["O", 0.8793, 0.2221, 0.8495], ["Ta", 0.2577, 0.1498, 0.8811], ["O", 0.8763, 0.7398, 0.7056], ["O", 0.8051, 0.4414, 0.7551], ["O", 0.2384, 0.9613, 0.7233], ["O", 0.3811, 0.6787, 0.9659], ["Dy", 0.3594, 0.7352, 0.7446], ["O", 0.8018, 0.8333, 0.9138], ["O", 0.0623, 0.8082, 0.779], ["N", 0.6345, 0.5312, 0.7892], ["O", 0.0554, 0.4597, 0.9107], ["Dy", 0.1619, 0.0251, 0.8058], ["Dy", 0.8326, 0.5408, 0.6771], ["N", 0.5184, 0.6218, 0.849], ["Dy", 0.509, 0.3212, 0.9309], ["O", 0.9863, 0.9959, 0.9626], ["Dy", 0.0052, 0.8467, 0.9307], ["Dy", 0.8532, 0.4683, 0.9306], ["O", 0.5381, 0.0014, 0.7517], ["O", 0.125, 0.5722, 0.7639], ["O", 0.2771, 0.2583, 0.9183], ["Ta", 0.4174, 0.1038, 0.7398], ["Ta", 0.3304, 0.5515, 0.8671], ["O", 0.331, 0.657, 0.6422], ["Dy", 0.2706, 0.3335, 0.7548], ["Dy", 0.4827, 0.6413, 0.6773], ["N", 0.1572, 0.3537, 0.9603], ["Dy", 0.2112, 0.6539, 0.9387], ["N", 0.0066, 0.5117, 0.704], ["Dy", 0.01, 0.9107, 0.7396], ["Dy", 0.7651, 0.0535, 0.7632], ["O", 0.6661, 0.3509, 0.6483], ["Dy", 0.4795, 0.3104, 0.6792], ["Ta", 0.1675, 0.5873, 0.6754], ["O", 0.0079, 0.5145, 0.9656], ["O", 0.5077, 0.1222, 0.6986], ["O", 0.4947, 0.4834, 0.9643], ["O", 0.2066, 0.8604, 0.8286], ["O", 0.1541, 0.7994, 0.6449], ["O", 0.324, 0.1616, 0.8404], ["N", 0.3246, 0.75, 0.6954], ["N", 0.2411, 0.3454, 0.8653], ["Dy", 0.0108, 0.2275, 0.6864], ["O", 0.6835, 0.461, 0.8454], ["O", 0.4692, 0.4762, 0.645], ["Ta", 0.4844, 0.0008, 0.9083], ["O", 0.4887, 0.0117, 0.9576], ["O", 0.4931, 0.9879, 0.6463], ["O", 0.6148, 0.5245, 0.9094], ["O", 0.2608, 0.3624, 0.8013], ["Ta", 0.9634, 0.3964, 0.7409], ["Ta", 0.8421, 0.8519, 0.674], ["N", 0.2036, 0.5924, 0.8434], ["N", 0.8363, 0.1606, 0.6518], ["O", 0.9764, 0.0185, 0.7008], ["O", 0.9427, 0.6573, 0.8986], ["O", 0.3406, 0.7807, 0.7912], ["N", 0.6562, 0.9714, 0.9093], ["O", 0.9902, 0.997, 0.6459], ["O", 0.6777, 0.8397, 0.6986], ["O", 0.1624, 0.8246, 0.9619], ["O", 0.8444, 0.6639, 0.9615], ["Dy", 0.3048, 0.9448, 0.6757], ["O", 0.827, 0.1981, 0.7196], ["Ta", 0.8109, 0.0081, 0.9343], ["Ta", 0.7525, 0.4434, 0.7962], ["Dy", 0.1383, 0.7349, 0.8692], ["N", 0.3187, 0.8216, 0.9021], ["O", 0.0967, 0.1002, 0.7673], ["O", 0.7773, 0.8416, 0.7618], ["O", 0.6192, 0.5272, 0.6943], ["Dy", 0.7524, 0.9988, 0.8598], ["Dy", 0.4714, 0.9963, 0.8124], ["N", 0.4085, 0.1305, 0.898], ["O", 0.8257, 0.1499, 0.9637], ["O", 0.6644, 0.9609, 0.8093]]}, "definitions": "The barrier for holes is the channel's valence edge less the insulator's, and that for electrons is the insulator's conduction edge less the channel's. By our own rule, the glass's valence edge passes over one filled level for every 20 anions, which in oxides usually puts it 0.2 to 0.7 eV under the highest, and with nitrogen can put it further. Its conduction edge passes over up to as many empty levels that are spread over fewer than ten atoms.", "run_times": ["r²SCAN and HSE06 on the channel's crystal in our DFT code (8 atoms): 8 s on 16 vCPUs (Intel Xeon).", "melt, quench and vibrations of the glass with PET-MAD, 6 runs (98 atoms): 1,190 to 1,310 s each on 4 vCPUs (Intel Xeon).", "r²SCAN relaxation of the glass in our DFT code, 6 runs (98 atoms): 149 to 1,296 s each on 16 vCPUs (Intel Xeon).", "levels of the glass in our DFT code, once with HSE06 and twice with dielectric-dependent PBE0, 6 runs (98 atoms): 346 to 467 s each on 16 vCPUs (Intel Xeon).", "melt and quench of the insulator on the channel with PET-MAD, 10 runs (274 atoms): 552 to 1,794 s each on 16 vCPUs (AMD EPYC, Intel Xeon).", "r²SCAN relaxation of the stack in our DFT code, 10 runs (370 atoms): 168 to 828 s each on 16 vCPUs (Intel Xeon)."]}